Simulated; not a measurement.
{"formula": "Ag4BiF7", "space_group": "C2/m", "property": "relaxed structure and formation energy", "method": {"name": "r²SCAN+rVV10", "program": "dft", "known_error": "On layered crystals in our tests, it missed measured formation enthalpies by 0.08 eV per atom and volumes by 1.9% on average; but in 131 F-rich crystals, r²SCAN+rVV10, mostly without a U, made every volume smaller than the measured one, by 6% on average. Its competing phases and elements may have used any of our builds. Put on one zero, their energies agreed within 0.13 meV per atom in nine of ten, but about one magnetic run in fifty ended in another state."}, "notes": ["The values with spin–orbit coupling rest on a further run, with no atom moved. All the others leave it out. In our tests on four compounds of Pb, formation energies lay 0.12 eV per atom below measured enthalpies on average without the coupling, and 0.03 below with it.", "The hull is built from a list of measured and predicted phases of these elements, in the same method. Most of those were relaxed by a learned potential and then loosely by DFT, which in a few left the potential's cell as it was.", "In our tests the cohesive energies of 22 transition metals missed by 0.4 eV per atom on average, and a compound carries its elements' errors in proportion.", "Without spin–orbit coupling, which lowers free atoms of Tl, Pb, Bi and Po, the cohesive energy is too high.", "A label such as Ag1 counts that element's sites, in the structure's order.", "The formation energy is relative to fcc Ag, rhombohedral Bi and F₂ molecules.", "Our list of phases has no other structure of this formula, so none was compared.", "r²SCAN+rVV10 puts Cu's and Ag's filled d levels too high, so such a compound's gap is typically 1 to 2 eV too narrow, and can close."], "caution": "Some of these results are doubtful; see the notes after them.", "structure": {"cell": {"a": 15.669, "b": 4.375, "c": 5.393, "beta": 99.38}, "sites": [["Ag", "4i", 0.2777, 0, 0.7978], ["Ag", "4i", 0.4029, 0, 0.4409], ["Bi", "2a", 0, 0, 0], ["F", "2b", 0, 0.5, 0], ["F", "4i", 0.0744, 0, 0.3921], ["F", "4i", 0.1284, 0, 0.876], ["F", "4i", 0.2583, 0, 0.2937]], "relaxed_in": "r²SCAN+rVV10", "before_relaxation": {"source": "a calculated one from the Alexandria database", "space_group": "C2/m", "cell": {"a": 17.299, "b": 4.453, "c": 5.86, "beta": 104.92}, "sites": [["Ag", "4i", 0.2445, 0, 0.751], ["Ag", "4i", 0.4122, 0, 0.4241], ["Bi", "2a", 0, 0, 0], ["F", "2b", 0, 0.5, 0], ["F", "4i", 0.0735, 0, 0.3827], ["F", "4i", 0.1114, 0, 0.8669], ["F", "4i", 0.2709, 0, 0.3062]]}}, "values": {"formation_energy_eV_per_atom": -1.52, "energy_above_hull_meV_per_atom": 152, "cohesive_energy_eV_per_atom": 3.31, "band_gap_eV": 1.31, "gap_is_direct": false, "least_direct_gap_eV": 1.79, "density_g_per_cm3": 7.04, "volume_Å3_per_atom": 15.2, "magnetic_order": "none", "formation_energy_with_spin_orbit_eV_per_atom": -1.47, "band_gap_with_spin_orbit_eV": 1.28, "least_direct_gap_with_spin_orbit_eV": 1.73, "dimensions_of_bonding": 3, "is_polar": false, "nearest_neighbours_Å": {"Bi–F": 2.19, "Ag–F": 2.27}, "neighbours": {"Ag1": "5 F at 2.29 to 2.74 Å and 1 Ag at 2.96 Å [2 more F at 3.03 Å]", "Ag2": "5 F (1 at 2.27, 2 at 2.37 and 2 at 2.77 Å) and 2 Ag at 2.96 and 3.01 Å [1 more F at 3.02 Å]", "Bi": "6 F (2 at 2.19, 2 at 2.22 and 2 at 2.24 Å) [BiF₆ octahedron, angles 86 to 94°]", "F1": "2 Bi at 2.19 Å (180° apart)", "F2": "1 Bi at 2.24 Å and 2 Ag at 2.37 Å", "F3": "1 Bi at 2.22 Å and 3 Ag (1 at 2.44 and 2 at 2.77 Å)", "F4": "5 Ag (3 at 2.27 to 2.29 and 2 at 2.69 to 2.74 Å)"}, "shortest_distances_of_other_pairs_Å": {"Ag–Bi": 3.73}, "lowest_mixture_of_other_formulas": [{"formula": "AgF", "space_group": "P6_3/mmc", "share_of_atoms": 0.625, "formation_energy_eV_per_atom": -1.169, "structure_is_from": "our own calculations"}, {"formula": "AgBi4F13", "space_group": "I-4", "share_of_atoms": 0.375, "formation_energy_eV_per_atom": -2.512, "structure_is_by_analogy": true}], "energy_above_that_mixture_meV_per_atom": 152}, "notes_on_the_results": {"notes": ["DFT reaches this structure both by itself and after a learned potential has taken the relaxation's first steps. No distortion of lower symmetry was looked for, except any that an order of spins or orbitals brings, so the crystal may be unstable against one.", "The crystal's relaxation moved far from the starting structure.", "Through its 5 F, Ag1 shares edges with 6 Ag, and corners with 6 Ag (Ag–F–Ag 73 to 167°) and 1 Bi. Through its 5 F, Ag2 shares edges with 4 Ag, and corners with 2 Ag (Ag–F–Ag 73 to 94°) and 4 Bi. Through its 6 F, Bi shares corners with 10 Ag and 2 Bi (Bi–F–Bi 180°).", "The crystal's strongest bonds, judged by their lengths, formed layers before its relaxation, and now form a three-dimensional network. A bond that joins them, Ag–Ag, has shortened from 3.87 to 2.96 Å.", "The AgF in the mixture lies 30 meV per atom below a measured form, which is in space group Fm-3m (COD 9008598).", "No moments survive from a start with parallel spins.", "The band gap is indirect, from a point near k = (1.08, 0.31, −0.47) to Γ. The least direct gap lies at a point near k = (0, 0.06, 0). Here k is in the reciprocal axes of the conventional cell."]}, "run_times": {"relaxation_and_ground_state": ["The learned potential PET-MAD, first guess at the structure, which DFT may not use (12 atoms): 14 s on 4 vCPUs (AMD EPYC).", "r²SCAN+rVV10 single point, 3 runs (12 atoms): from 7 s (36 k-points) to 18 s (48 k-points, spin-polarised) on 4 vCPUs, summing to 38 s.", "r²SCAN+rVV10 single point (12 atoms, 240 k-points): 8 s on 16 vCPUs (AMD EPYC).", "r²SCAN+rVV10 relaxation, 2 runs (12 atoms): 7 s (48 k-points, 7 steps) and 10 s (36 k-points, 9 steps) on 16 vCPUs (AMD EPYC).", "r²SCAN+rVV10 relaxation (12 atoms, 36 k-points, 2 steps): 12 s on 4 vCPUs (AMD EPYC).", "r²SCAN+rVV10 single point with band energies (12 atoms, 64 k-points, bands at 87 k-points): 8 s on 16 vCPUs (AMD EPYC).", "r²SCAN+rVV10 single point with band energies (12 atoms, 64 k-points, bands at 29 k-points): 14 s on 4 vCPUs (AMD EPYC).", "r²SCAN+rVV10+SOC single point with band energies (12 atoms, 36 k-points, bands at 13 k-points): 9 s on 16 vCPUs (AMD EPYC).", "Together these used 16 vCPU-minutes."]}}